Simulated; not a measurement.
{"formula": "SrSnB2S6", "space_group": "R-3", "property": "electric field gradients and quadrupole couplings", "method": {"name": "r²SCAN", "program": "dft", "known_error": "In our tests on 74 crystals, 83 quadrupole couplings of various elements lay typically 10% from the measured ones, and within 25% four times in five, though small ones can be far off."}, "notes": ["The gradients are for atoms at rest. Vzz is the tensor's principal value of largest size. A coupling is the size of eQVzz/h, for the isotope's tabulated quadrupole moment Q (Stone, IAEA, INDC(NDS)-0833, 2021).", "Spin–orbit coupling is left out, which can move the gradients at and beside Sn. In our tests it moved some heavy elements' by next to nothing, and Bi's in Bi₂Se₃ by over half.", "The remaining notes are on the crystal's structure and ground state.", "The gap in r²SCAN is typically 20 to 30% too narrow, by our tests."], "caution": "Some of these results are doubtful; see the notes after them.", "values": {"sites": {"Sr": {"Vzz_1e21_V_per_m2": -5.22, "asymmetry": 0.0, "isotope": "87Sr", "quadrupole_coupling_size_MHz": 38.5, "highest_NQR_line_MHz": 6.41}, "Sn": {"Vzz_1e21_V_per_m2": 0.074, "asymmetry": 0.0}, "B": {"Vzz_1e21_V_per_m2": 2.43, "asymmetry": 0.0, "Vzz_axis": "along c", "isotope": "11B", "quadrupole_coupling_size_MHz": 2.39, "highest_NQR_line_MHz": 1.19}, "S": {"Vzz_1e21_V_per_m2": -10.5, "asymmetry": 0.89, "isotope": "33S", "quadrupole_coupling_size_MHz": 17.7, "highest_NQR_line_MHz": 9.93}}}, "structure": {"cell": {"a": 6.119, "c": 20.93}, "sites": [["Sr", "3a", 0, 0, 0], ["Sn", "3b", 0, 0, 0.5], ["B", "6c", 0, 0, 0.2339], ["S", "18f", 0.019, 0.3045, 0.2393]], "relaxed_in": "r²SCAN", "starting_structure": "a calculated one from the Open Quantum Materials Database"}, "ground_state": {"method": "r²SCAN", "program": "dft", "energy_above_hull_meV_per_atom": 85, "magnetic_order": "none"}, "notes_on_the_results": {"notes": ["By Löwdin's projections, B's p orbital along the axis of Vzz holds 0.60 electrons, and the two across it 0.83 each on average. These counts move charge from anions to cations, so they compare only between sites with like neighbours, and to about 0.03 electron. In our tests such counts followed large changes of a gradient, but not always those of about 10%.", "Where the asymmetry is near 1, Vzz's sign and axis say little."]}, "run_times": {"this_property": ["r²SCAN single point with electric field gradients (10 atoms, 196 k-points): 12 s on 4 vCPUs (AMD EPYC).", "r²SCAN single point (10 atoms, 196 k-points): 16 s on 4 vCPUs (AMD EPYC).", "Together these used 1.9 vCPU-minutes."]}}